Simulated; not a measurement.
{"formula": "Sr2BiRuO6", "space_group": "P2_1/c", "property": "altermagnetism and spin splitting", "method": {"name": "r²SCAN", "program": "dft", "known_error": "Its classing of a given order agreed with a second analysis for all 137 antiferromagnets in our tests, and r²SCAN overstated the largest splitting by 40% in the one metal that we set against photoemission (Yang et al., arXiv:2405.12575)."}, "notes": ["These values belong to the calculated collinear order, which may well not be the real one, and another order would have others.", "A mean splitting is over a k-mesh with points where symmetry allows no splitting, which in our tests made it typically 5% too low, and can hide most of a small one.", "The remaining notes are on the crystal's structure and ground state.", "With spin–orbit coupling a gap in r²SCAN is usually too narrow, so it needn't be nearer the real one than the gap without.", "The magnetic orders were compared without spin–orbit coupling, which is strong on Ru, and can change which is lowest.", "r²SCAN can choose the wrong magnetic order, or give one to a crystal that really has none."], "caution": "Some of these results are doubtful; see the notes after them.", "structure": {"cell": {"a": 5.797, "b": 5.945, "c": 10.06, "beta": 124.72}, "sites": [["Sr", "4e", 0.2617, 0.0471, 0.7498], ["Bi", "2a", 0, 0, 0], ["Ru", "2d", 0.5, 0, 0.5], ["O", "4e", 0.1831, 0.0313, 0.272], ["O", "4e", 0.2699, 0.6868, 0.0436], ["O", "4e", 0.369, 0.2277, 0.051]], "relaxed_in": "r²SCAN", "starting_structure": "a calculated one from the Alexandria database"}, "values": {"is_altermagnet": true, "largest_spin_moment_within_a_sphere_μB": 1.61, "wave_type": "d", "mean_splitting_in_the_top_1_eV_of_filled_states_eV": 0.026, "mean_splitting_in_the_bottom_1_eV_of_empty_states_eV": 0.026, "largest_splitting_in_those_filled_states_eV": 0.141, "is_clearly_below_other_sorts_of_order": false, "best_other_order_less_best_altermagnet_meV_per_magnetic_atom": -0.9}, "ground_state": {"method": "r²SCAN", "program": "dft", "energy_above_hull_meV_per_atom": 23, "magnetic_order": "antiferromagnetic"}, "notes_on_the_results": {"notes": ["In the calculated order, spins are parallel out to 5.80 Å, and opposed in all of the Ru–Ru pairs at 5.84 Å and in all at 5.88 Å. The real crystal's pattern can be another.", "It is an altermagnet, of d-wave type. No translation or inversion takes one spin's atoms to the other's, but a twofold screw rotation does. So the two spins' bands are split, with a sign that changes across two surfaces through Γ. Of the orders that were searched, the best that isn't an altermagnet lies within 1 meV per Ru of it, which is too close to rank. That compares the best order of each sort on the structure and k-points of the search's rougher runs, and so leaves out what each gains by relaxing. The two oppose about the same shares of the near pairs of spins, so a list of orders by those shares may show them as one. An order that alternates from cell to cell is no altermagnet. For each of the 7 distinct ways to double the cell, the one that is most like this order was also run, with no atom moved from this order's own relaxed structure. The lowest of those, which alternates across the (110) planes, lies within 1 meV per Ru of it, which is too close to rank. The energy that is given for the best other order counts the lowest of the doubled cells too.", "The splittings leave out spin–orbit coupling, and are between each band and the same band of the other spin at its k-point. The largest splitting found in the top 1 eV of the filled states is 0.14 eV, between −1.12 and −0.98 eV from the valence top, at a point near k = (0.21, 0.36, −0.09). Bands are paired in order of energy, which understates a splitting where they cross. Here k is in the reciprocal axes of the conventional cell.", "The remaining notes are on the crystal's structure and ground state.", "Without a U, the gap in r²SCAN of a compound with moments on an open d shell can be several times too narrow."]}, "run_times": {"this_property": ["r²SCAN single point, 8 runs (spin-polarised): from 17 s (20 atoms, 64 k-points) to 32 s (40 atoms, 32 k-points) on 16 vCPUs (AMD EPYC), summing to 3.4 min."]}}